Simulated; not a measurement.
{"material": "amorphous Mo₅₅B₁₇Ni₁₇Co₁₁", "nominal_atomic_percent": {"B": 17.0, "Co": 11.0, "Mo": 55.0, "Ni": 17.0}, "how_its_cells_were_made": "The learned potential PET-OMat-S 1.0 cooled 6 melts of about 100 atoms (starting temperature 3700 to 4100 K) at 100 to 110 K/ps, with its pressure corrected to DFT's, to 45% of their starting temperature, and then to 300 K in a few ps. VASP, in r²SCAN at one k-point, with collinear spin from a ferromagnetic start, then relaxed each glass's atoms and volume at 0 K. So fast a quench leaves more disorder than a real glass has, and the composition may really crystallise or unmix.", "cell": "Number 5 of 6. One cell's values scatter about the glass's.", "atoms_in_the_cell": {"B": 17, "Co": 11, "Mo": 55, "Ni": 17}, "structure": {"method": "A learned potential's quench, relaxed in r²SCAN by VASP.", "cubic_cell_side_angstrom": 10.847, "positions_angstrom": {"B": [[8.97, 6.69, 10.74], [4.09, 9.46, 4.0], [9.13, 8.44, 5.03], [4.83, 0.25, 6.86], [2.58, 7.99, 8.7], [10.63, 8.03, 3.72], [7.22, 2.89, 3.4], [5.58, 3.41, 10.05], [7.87, 5.41, 6.52], [1.74, 0.11, 5.81], [7.73, 1.51, 8.7], [3.14, 6.65, 0.57], [5.88, 1.94, 2.66], [5.61, 8.44, 1.12], [10.44, 6.42, 2.97], [1.98, 1.9, 5.68], [6.05, 8.67, 8.45]], "Co": [[0.69, 3.71, 10.19], [8.77, 3.54, 2.24], [0.88, 3.63, 5.25], [3.87, 7.18, 7.43], [3.06, 0.4, 2.54], [5.56, 9.91, 10.52], [5.51, 2.27, 6.6], [2.56, 2.54, 3.71], [0.41, 5.47, 8.0], [7.57, 2.63, 10.42], [9.27, 4.19, 10.77]], "Mo": [[5.69, 7.82, 3.41], [0.75, 1.0, 3.86], [4.47, 4.53, 8.2], [4.0, 2.9, 1.75], [6.35, 6.53, 7.82], [3.49, 8.68, 1.77], [1.57, 3.34, 7.85], [7.83, 1.09, 1.93], [6.84, 10.61, 7.52], [9.69, 2.61, 8.87], [0.09, 1.33, 6.77], [8.45, 7.54, 3.12], [2.44, 5.81, 9.37], [3.86, 0.68, 4.9], [1.32, 9.98, 8.31], [10.24, 1.77, 1.48], [5.42, 10.53, 2.33], [6.42, 3.82, 1.44], [7.8, 8.37, 9.82], [5.35, 1.41, 8.97], [0.14, 9.16, 5.95], [3.19, 2.81, 10.02], [3.39, 7.35, 4.74], [4.08, 9.66, 8.54], [10.49, 7.95, 8.91], [1.63, 6.87, 2.29], [9.89, 10.37, 0.01], [7.15, 9.58, 4.42], [8.95, 5.78, 8.64], [8.23, 8.41, 7.27], [10.29, 8.1, 1.22], [6.92, 5.3, 3.45], [6.85, 5.38, 10.12], [4.77, 7.42, 10.05], [1.7, 8.43, 10.65], [3.21, 0.24, 10.75], [0.33, 4.25, 2.8], [9.43, 10.63, 8.33], [7.64, 9.36, 1.46], [5.16, 5.58, 5.58], [4.47, 5.89, 2.32], [1.72, 9.29, 3.79], [2.76, 4.92, 3.98], [0.85, 1.16, 9.88], [9.3, 5.16, 4.45], [5.04, 3.42, 4.08], [9.78, 10.11, 3.15], [9.29, 2.29, 4.35], [2.14, 4.66, 1.02], [6.63, 1.2, 4.72], [5.38, 8.75, 6.16], [7.02, 3.72, 8.06], [2.93, 1.14, 7.65], [9.04, 10.75, 5.58], [9.66, 3.95, 6.69]], "Ni": [[1.11, 10.45, 1.45], [3.42, 3.28, 6.01], [7.29, 3.7, 5.45], [6.83, 6.85, 1.18], [2.48, 5.41, 6.5], [5.6, 1.47, 0.55], [8.21, 1.87, 6.77], [0.1, 6.03, 10.65], [7.44, 7.01, 5.37], [4.44, 4.91, 10.84], [0.81, 6.53, 4.75], [9.08, 5.74, 1.62], [1.47, 7.43, 7.12], [9.86, 6.74, 6.4], [7.57, 0.23, 10.24], [2.89, 9.4, 6.23], [1.7, 2.11, 1.36]]}}, "density": {"method": "The volume that VASP's r²SCAN gave after the learned potential's quench.", "known_error": "Against 31 measured amorphous metals it was 3% high on average, and its root-mean-square error in a change was 9%.", "g_per_cm3": 9.25}}